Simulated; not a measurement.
{"formula": "Pb4(BO3)2(SO4)", "space_group": "P2_1/c", "property": "relaxed structure and ground state", "method": {"name": "MS2", "program": "VASP 6.6.1", "in_general": "The crystal is relaxed with density functional theory in VASP, a plane-wave PAW code, using MS2, a meta-GGA functional, with spin. DFT starts from a learned potential's guess (PET-MAD or PET-OMat) where that lies near the starting structure, and from the starting structure too where the guess goes far. A few collinear magnetic orders are tried wherever a moment survives, and the relaxation keeps the starting symmetry unless such an order lowers it. All this is at 0 K, for perfectly ordered crystals, without zero-point energy, spin–orbit coupling, a Hubbard U or long-range dispersion forces. VASP gives the energies, forces and stresses, and our own optimiser moves the atoms and the cell, with the stress corrected for the finite cutoff. In our tests, runs on one structure settled in states up to 0.17 eV per atom apart, and volumes were up to 8% too small.", "caveats": ["Spin–orbit coupling, which is left out, may narrow this gap. In our tests on 186 insulators with lead, pooled over methods from PBE and r²SCAN to hybrids and G₀W₀, it took 0.3 eV off the gap in the median, and up to 1.4."]}, "structure": {"cell": {"a": 6.955, "b": 15.907, "c": 9.524, "beta": 109.55}, "sites": [["Pb", "4e", 0.0002, 0.1829, 0.4246], ["Pb", "4e", 0.138, 0.0622, 0.7949], ["Pb", "4e", 0.3482, 0.0682, 0.1992], ["Pb", "4e", 0.4565, 0.6693, 0.9101], ["B", "4e", 0.2044, 0.244, 0.228], ["B", "4e", 0.2684, 0.5024, 0.9999], ["S", "4e", 0.2874, 0.6308, 0.5093], ["O", "4e", 0.059, 0.2025, 0.7461], ["O", "4e", 0.0913, 0.5942, 0.5062], ["O", "4e", 0.183, 0.5102, 0.8467], ["O", "4e", 0.2343, 0.0683, 0.5728], ["O", "4e", 0.2576, 0.2439, 0.1023], ["O", "4e", 0.2828, 0.1817, 0.3343], ["O", "4e", 0.2966, 0.722, 0.5471], ["O", "4e", 0.3137, 0.6199, 0.3624], ["O", "4e", 0.3906, 0.5667, 0.0769], ["O", "4e", 0.4571, 0.5889, 0.6285]], "relaxed_in": "MS2", "starting_structure": "a measured one from the Crystallography Open Database", "before_relaxation": {"space_group": "P2_1/c", "cell": {"a": 6.936, "b": 15.878, "c": 9.605, "beta": 110.77}, "sites": [["Pb", "4e", 0.0065, 0.1779, 0.4249], ["Pb", "4e", 0.1447, 0.0603, 0.7964], ["Pb", "4e", 0.3497, 0.0714, 0.2047], ["Pb", "4e", 0.4379, 0.6756, 0.9053], ["B", "4e", 0.2041, 0.2479, 0.2257], ["B", "4e", 0.263, 0.5039, 0.9989], ["S", "4e", 0.2847, 0.6338, 0.512], ["O", "4e", 0.0576, 0.1973, 0.7388], ["O", "4e", 0.0853, 0.5986, 0.4966], ["O", "4e", 0.1791, 0.5066, 0.8438], ["O", "4e", 0.2309, 0.0648, 0.5754], ["O", "4e", 0.2607, 0.2471, 0.1042], ["O", "4e", 0.2796, 0.1848, 0.3329], ["O", "4e", 0.2956, 0.7232, 0.5596], ["O", "4e", 0.3177, 0.631, 0.369], ["O", "4e", 0.3844, 0.5701, 0.0724], ["O", "4e", 0.4489, 0.589, 0.6284]]}}, "values": {"volume_Å3_per_atom": 14.6, "density_g_per_cm3": 6.97, "formation_energy_eV_per_atom": -1.64, "band_gap_eV": 3.09, "least_direct_gap_eV": 3.22, "magnetic_order": "none"}, "measured": ["Measured at 294 K: a = 6.936 Å, b = 15.878 Å, c = 9.605 Å and β = 110.77° (Ruan et al., Journal of Solid State Chemistry, 2018; COD 1561146). The relaxed volume is 0.4% larger. In the measured cell, the relaxed fractional coordinates put every atom within 0.19 Å of its measured place."], "notes_on_the_results": {"notes": ["Relaxed Pb₄(BO₃)₂(SO₄): space group P2_1/c, 68 atoms in the primitive cell, 14.60 Å³ per atom, 6.97 g/cm³", "Neighbours: Pb1 has 7 O (5 at 2.32 to 2.64 and 2 at 2.97 to 3.04 Å) [1 more O at 3.28 Å]. Pb2 has 5 O at 2.31 to 2.90 Å [1 more O at 3.13 Å]. Pb3 has 6 O (3 at 2.29 to 2.43 and 3 at 2.73 to 2.94 Å) [1 more O at 3.06 Å]. Pb4 has 6 O (5 at 2.43 to 2.65 and 1 at 2.97 Å) [1 more O at 3.10 Å]. B1 and B2 have 3 O at 1.37 to 1.39 Å. S has 4 O (1 at 1.47, 1 at 1.48 and 2 at 1.49 Å). O1 has 1 B at 1.38 Å and 3 Pb (1 at 2.31, 1 at 2.62 and 1 at 2.97 Å). O2 and O8 have 1 S at 1.47 to 1.48 Å and 1 Pb at 2.73 to 2.90 Å (S–O–Pb 129 to 140°). O3 and O9 have 1 B at 1.37 to 1.39 Å and 2 Pb at 2.29 to 2.43 Å. O4 and O6 have 1 B at 1.38 to 1.39 Å and 3 Pb at 2.35 to 2.65 Å. O5 has 1 B at 1.37 Å and 3 Pb (1 at 2.32, 1 at 2.46 and 1 at 2.94 Å). O7 has 1 S at 1.49 Å and 2 Pb at 2.63 and 2.64 Å. O10 has 1 S at 1.49 Å and 3 Pb (1 at 2.70, 1 at 2.76 and 1 at 2.97 Å). The shortest Pb–B distance is 2.87 Å and Pb–Pb 3.58 Å.", "Formation energy: −1.640 eV per atom, from fcc Pb (space group Fm-3m), α-rhombohedral B (space group R-3m), orthorhombic S₈ (space group Fddd) and O₂ molecules.", "Magnetism: no moments survive from a start with parallel spins.", "Band gap (MS2): 3.09 eV, indirect, from the zone-boundary point k = (0, 0.5, 0.5) to Γ. The least direct gap is 3.22 eV, at Γ. Spin–orbit coupling, which is left out, may narrow this gap. In our tests on 186 insulators with lead, pooled over methods from PBE and r²SCAN to hybrids and G₀W₀, it took 0.3 eV off the gap in the median, and up to 1.4. Here k is in the reciprocal axes of the conventional cell."]}, "run_times": {"this_calculation": ["The learned potential PET-MAD, first guess at the structure, which DFT may not use (68 atoms): 17 s on 4 vCPUs (Intel Xeon).", "VASP, MS2 single point (68 atoms, 6 k-points, spin-polarised, light settings): 34 min on 16 vCPUs (AMD EPYC).", "The learned potential PET-OMat, finite-difference Hessian to precondition DFT's relaxation, 2 runs (68 atoms): 24 to 35 s each on 4 vCPUs.", "VASP, MS2 relaxation (68 atoms, 6 k-points, 5 steps): 66 min on 16 vCPUs (AMD EPYC).", "VASP, MS2 relaxation (68 atoms, 24 k-points, 3 steps): 49 min on 32 vCPUs (AMD EPYC).", "VASP, MS2 single point with band energies (68 atoms, 12 k-points, bands at 74 k-points): 2.7 h on 16 vCPUs (AMD EPYC).", "Together these used 97 vCPU-hours."]}}